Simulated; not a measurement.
{"formula": "Gd2GeMoO8", "space_group": "I-4", "property": "magnetic ground state among collinear orders", "method": {"name": "r²SCAN", "program": "dft", "known_error": "On compounds whose moments are Gd's in our tests, it told rightly whether a magnet has a net moment or is an antiferromagnet in 74 of 88, and gave a net moment to 14 of the 68 antiferromagnets. Its competing phases and elements may have used any of our builds. Put on one zero, their energies agreed within 0.13 meV per atom in nine of ten, but about one magnetic run in fifty ended in another state."}, "notes": ["The moments are spins alone, and a site's is that within a sphere whose radius is about 0.4 of its atom's shortest bond.", "A label such as Gd1 counts that element's sites, in the structure's order.", "The gap in r²SCAN is typically 20 to 30% too narrow, by our tests."], "caution": "Some of these results are doubtful; see the notes after them.", "structure": {"cell": {"a": 5.143, "c": 11.192}, "sites": [["Gd", "2a", 0, 0, 0], ["Gd", "2c", 0, 0.5, 0.25], ["Ge", "2b", 0, 0, 0.5], ["Mo", "2d", 0, 0.5, 0.75], ["O", "8g", 0.1522, 0.2445, 0.8313], ["O", "8g", 0.1632, 0.7589, 0.4141]], "relaxed_in": "r²SCAN", "starting_structure": "a calculated one from the Materials Project"}, "values": {"magnetic_order": "ferrimagnetic", "kind_of_order_is_decided_in_this_method": true, "net_moment_μB_per_formula_unit": 0.0, "site_moments_μB": {"Gd1": 6.89, "Gd2": -6.88}, "list_of_orders": [{"order": "the ground state's order (spins opposed in all of the Gd1–Gd2 pairs at 3.80 Å, none of the Gd1–Gd1 pairs at 5.14 Å and none of the Gd2–Gd2 pairs at 5.14 Å)", "energy_meV_per_magnetic_atom": -1.2}, {"order": "spins opposed in 3/4 of the Gd1–Gd2 pairs at 3.80 Å, half of the Gd1–Gd1 pairs at 5.14 Å and half of the Gd2–Gd2 pairs at 5.14 Å", "energy_meV_per_magnetic_atom": -0.9}, {"order": "spins opposed in half of the Gd1–Gd2 pairs at 3.80 Å, none of the Gd1–Gd1 pairs at 5.14 Å and all of the Gd2–Gd2 pairs at 5.14 Å", "energy_meV_per_magnetic_atom": -0.6}, {"order": "parallel spins", "energy_meV_per_magnetic_atom": 0}]}, "ground_state": {"method": "r²SCAN", "program": "dft", "energy_above_hull_meV_per_atom": 0}, "notes_on_the_results": {"notes": ["By their coarse meshes of k-points, the list's energies can be several meV off.", "Its opposed Gd moments are equal, as in an antiferromagnet, and it counts as ferrimagnetic only because no symmetry relates their sites. Spins are opposed in all of the Gd1–Gd2 pairs at 3.80 Å and in none of the Gd1–Gd1 pairs at 5.14 Å.", "This is the lowest state found from seven collinear starts. The list's distances and energies, per Gd, are from rougher runs with fewer k-points, on the structure relaxed from parallel spins. With the full k-points, and relaxed only where that promised a gain, this state lies 1.1 meV per Gd below parallel spins. Relaxing this order promised next to no gain, so its structure is the one to which the parallel start relaxed. The list leaves out further states, from −0.6 up."]}}